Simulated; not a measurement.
{"reaction": "[RuF(OH)₂(H₂O)₃]⁺ + e⁻ ⇌ [RuF(OH)₂(H₂O)₃]", "what": "Reduction of Ru(IV) with 1 × fluoride, at a net charge of +1, to Ru(III), with no proton", "ligand": {"name": "fluoride", "as_a_neutral_molecule": "HF", "SMILES_without_its_movable_protons,_and_with_its_donors_numbered": "[F-:1]"}, "about": "An equilibrium in water at 25 °C and infinite dilution, of the sort that decides what wet etches, cleans and polishes dissolve and keep in solution. A complex here has one central atom, and is given in its lowest form found, with whatever number of bound waters that has. Ions and ligands are crossed to fill series, so many of these species would really precipitate, polymerise or react further, or form too slowly to be seen, and none of that is considered.", "series": ["Reduction of M(IV) with 1 × fluoride, at a net charge of +1, to M(III), with no proton", "Reduction of Ru(IV) with 1 × L, at a net charge of +1, to Ru(III), with no proton", "Reduction of Ru(IV) with n × fluoride, at a net charge of +1, to Ru(III), with no proton", "Reduction of Ru(IV) with 1 × fluoride, at a net charge of q, to Ru(III), with no proton"], "method": {"solvent": "There are two models of the water, both inside a continuum. The fuller one gives each solute 12 explicit outer waters, beyond any that are bound to its centre. The other has no outer waters. The continuum has no hydrogen bonds, and hydrates small or highly charged ions too weakly, so without outer waters a reaction that neutralises charge is often too favourable by many powers of ten.", "structures": "The learned potential OrbMol-v2, with a cheap continuum and corrections from DFT, searched the number of bound waters, the donors, the protons' places, the shape and the conformation. The lowest forms were then relaxed in B3LYP-D4 by PySCF, in C-PCM water with SMD's radii, with def2-SVP on H to F, def2-TZVP on heavier atoms (less the main groups' f functions), and diffuse functions on N, chalcogens and halogens. They were ranked by their free energy in ωB97M-V, the main method, less 8 kJ/mol for each bound water, which is our estimate of its gain from outer waters. The lowest was given outer waters, as were any close second and any likely form with one or two more bound waters, which may last only among outer ones. The lowest of those was then taken, by that method and the potential's vibrations, or by DFT's own where those were in doubt. It's used in every method. The model with no outer waters uses the form from which that cluster was begun, which needn't be its own lowest. Except under its clusters, a species is described below as it is with no outer waters.", "outer_waters": "The learned potential searched about 250 arrangements of the outer waters on that form, and B3LYP-D4 relaxed the whole of the likeliest cluster in which the solute keeps its protons and ligands. Its vibrations are from one-sided differences of DFT's forces, less the potential's estimate of their anharmonic error. A solute X has the chemical potential of X(H₂O)₁₂, less that of (H₂O)₁₂ at a twelfth of the liquid's concentration. One minimum so stands for the liquid's many arrangements. Bound waters may come off as it relaxes, which leaves more than 12 outer ones, and those further ones are subtracted at water's own chemical potential. The solute's conformation isn't searched again among the waters, so it may keep an inner hydrogen bond that they would really open. A free ligand, or an ion with only water's ligands, usually has the mean of two or three independent searches. Any CCSD(T) value with outer waters is ωB97M-V's, plus what CCSD(T) changes in the reaction without them, in which each proton is for this counted as H₃O⁺ less H₂O. There is none if a species has another form among the waters.", "free_energies": "All methods share the terms for nuclear motion: a rigid rotor with B3LYP-D4's unscaled harmonic vibrations, from differences of its forces, with Grimme's free-rotor entropy for modes under about 100 cm⁻¹. Small imaginary wavenumbers, which waters' nearly free turns often give, count as real. The terms include the spin's multiplicity and the symmetry number, which for a complex and its clusters is that of its donors on the nearest ideal polyhedron, halved if it's chiral and its ligand isn't. A linear complex has the whole molecule's, if that is larger. Other forms, conformers and orbital degeneracy aren't counted. Solutes are at 1 mol/L, and water is the pure liquid.", "energies": "Final energies are single points by PySCF, in the def2-TZVPD basis with density fitting, in SMD's continuum of water at 25 °C, with SMD18's radii for Br and I and at least 2 Å for each metal. Elements past Kr have def2's scalar-relativistic core potentials, and there is no other relativity, no spin–orbit coupling and no counterpoise correction. The second continuum is C-PCM, with 1.2 times the van der Waals radii (1.32 Å for H, and at least 2.4 Å for metals) and no surface tensions. The values in a vacuum are on the same structures. There most ions with two or more negative charges don't bind their last electrons, which only the basis holds in. Open shells are unrestricted. Several fillings of the centre's open shell were tried where its levels lie close.", "water": "With outer waters, a water molecule's chemical potential is the step from (H₂O)₁₂ to (H₂O)₁₃, by the means of about 16 searches of each. Without them, it's that of one molecule in the continuum, at 55.34 mol/L.", "protons": "With outer waters, the proton's chemical potential is calculated, as the step from (H₂O)₁₂ to H⁺(H₂O)₁₂. Without them it isn't calculated: its hydration free energy is −1112.5 kJ/mol, which Tissandier and colleagues derived from measurements (as given by Kelly, Cramer and Truhlar, J. Phys. Chem. B 111, 408).", "electrons": "The electron is at the standard hydrogen electrode, with H₂ gas at 1 bar calculated in the same method.", "properties": "Charges, spins and Wiberg's bond orders are of ωB97M-V's orbitals in SMD, in intrinsic atomic orbitals that are built on the free atoms' Hartree–Fock orbitals. The frontier levels are that calculation's too, where the lowest empty one is often a diffuse state, and the dipole is about the centre of mass.", "tests": "Of 464 species that were searched again with twice the starts, 13 came out over 14 kJ/mol lower with outer waters, which is 2.5 powers of ten in a constant, and 13 as much higher. The largest fall was 25 kJ/mol. Of 925 searches of outer waters on ions that had several, 1 ended over 25 kJ/mol above their middle one, or the lower of two. Such a stray is left out, but wouldn't be noticed in a complex with a ligand, which nearly always has only one. In 189 reactions with no outer waters, ωB97M-V/def2-QZVPPD was 2.9 kJ/mol from the main method on average (4.2% of their free energies' mean size). In 189 reactions with no outer waters, ωB97M-V by Psi4 was 0.9 kJ/mol from the main method on average (1.3% of their free energies' mean size).", "runs": "The runs below include those on rival forms, whose warnings needn't apply to the forms that are used."}, "results": [{"model": "with 12 outer waters", "equation": "[RuF(OH)₂(H₂O)₃]⁺ + e⁻ ⇌ [RuF(OH)₂(H₂O)₃]", "known_error": "Against 76 potentials that were measured, or follow from measured constants, ωB97M-V's values with 12 outer waters were 0.20 V off on average (34% of their mean size), with a mean error of +0.12. The other methods' average misses were: PBE0-D3(BJ) 0.19, r²SCAN-D4 0.31, CCSD(T) 0.08 (on 12). Between like-charged cases that differ only in the ion or the ligand, the 104 changes were off by 35% of their measured mean size, and 96% of the 83 of 0.2 V or more had the right sign. Within one oxidation state, the 46 changes were off by 14% of their measured mean size, and 100% of the 35 of 0.2 V or more had the right sign. The check of ωB97M-V, whose marks were 0.3 V, 50% and 85%, was passed. For the 4 with this case's charges, the mean error was +0.19. Too few have this ion or this ligand to give an error for those.", "scatter": "Independent searches of one solute's outer waters scatter by about 6 kJ/mol, which here is a standard deviation of about 0.08 in the value.", "standard potential against the hydrogen electrode, in V": {"ωB97M-V": 1.02, "PBE0-D3(BJ)": 0.7, "r²SCAN-D4": 0.33}, "agreement": "The 3 methods agree in sign, and span 0.69, or 68% of ωB97M-V's value. They share the structures and the model of the water, whose errors aren't in that spread."}, {"model": "with no outer waters", "equation": "[RuF(OH)₂(H₂O)₃]⁺ + e⁻ ⇌ [RuF(OH)₂(H₂O)₃]", "known_error": "Against 76 potentials that were measured, or follow from measured constants, ωB97M-V's values with no outer waters were 0.47 V off on average (83% of their mean size), with a mean error of +0.43. The other methods' average misses were: PBE0-D3(BJ) 0.36, r²SCAN-D4 0.27, LC-ωPBE-D3(BJ) 0.44, CCSD(T) 0.29 (on 12). Between like-charged cases that differ only in the ion or the ligand, the 104 changes were off by 29% of their measured mean size, and 99% of the 83 of 0.2 V or more had the right sign. Within one oxidation state, the 46 changes were off by 18% of their measured mean size, and 100% of the 35 of 0.2 V or more had the right sign. The check of ωB97M-V, whose marks were 0.3 V, 50% and 85%, was missed. For the 4 with this case's charges, the mean error was +0.48. Too few have this ion or this ligand to give an error for those.", "standard potential against the hydrogen electrode, in V": {"ωB97M-V": 1.0, "PBE0-D3(BJ)": 0.52, "r²SCAN-D4": 0.15, "LC-ωPBE-D3(BJ)": 0.73}, "agreement": "The 4 methods agree in sign, and span 0.85, or 85% of ωB97M-V's value. They share the structures and the model of the water, whose errors aren't in that spread.", "in_another_continuum": {"ωB97M-V in C-PCM": 1.08}}], "free_energy's_parts_kJ_per_mol, with H₂ as the reductant": {"ωB97M-V energy in a vacuum": 843.9, "ωB97M-V SMD solvation": 194.9, "the protons' cited hydration": -1112.5, "B3LYP-D4 nuclear motion, with spin and symmetry": -22.9, "total with no outer waters": -96.6, "ωB97M-V change to the model with outer waters": -1.9, "total with 12 outer waters": -98.5}, "species": [{"species": "[RuF(OH)₂(H₂O)₃]⁺", "spin": "triplet", "spins_tried": ["triplet", "singlet"], "ωB97M-V_⟨S²⟩": 2.008, "coordination_number": 6, "shape": "octahedral", "opposite_each_other": ["F and H₂O", "H₂O and OH", "H₂O and OH"], "bonds_to_the_centre": [{"donor": "F", "B3LYP-D4_lengths_Å": [1.884], "ωB97M-V_bond_orders": [0.61]}, {"donor": "OH", "B3LYP-D4_lengths_Å": [1.898, 1.898], "ωB97M-V_bond_orders": [0.83, 0.83]}, {"donor": "H₂O", "B3LYP-D4_lengths_Å": [2.094, 2.119, 2.12], "ωB97M-V_bond_orders": [0.32, 0.27, 0.27]}], "ωB97M-V_charges_e": {"Ru": 1.71, "F": -0.56, "OH, on average": -0.38, "H₂O, on average": 0.2}, "ωB97M-V_spin_on_the_centre": 1.57, "most_positive_proton": {"on": "O", "ωB97M-V_charge_e": 0.455, "B3LYP-D4_bond_length_Å": 0.975}, "ωB97M-V_levels_eV": {"highest filled": -10.33, "lowest empty": -1.616}, "ωB97M-V_dipole_D": 12.71, "ωB97M-V_SMD_solvation_energy_kJ_per_mol": -395.3, "B3LYP-D4_zero_point_energy_kJ_per_mol": 278.9, "symmetry_number": 1, "searched": {"relaxations by the learned potential": 264, "constitutions ranked by DFT": 14, "forms that DFT began to relax": 14}, "other_forms": [{"form": "[RuOF(H₂O)₄]⁺", "spin": "triplet", "shape": "octahedral", "donors": {"F": 1, "H₂O": 4, "O": 1}, "free_energy_above_it_with_no_outer_waters_kJ_per_mol": {"ωB97M-V": -4.0, "PBE0-D3(BJ)": 3.3, "r²SCAN-D4": 11.9, "LC-ωPBE-D3(BJ)": 0.8}}, {"form": "[RuF(OH)₂(H₂O)₃]⁺", "spin": "singlet", "shape": "octahedral", "donors": {"F": 1, "OH": 2, "H₂O": 3}, "free_energy_above_it_with_no_outer_waters_kJ_per_mol": {"ωB97M-V": 9.8, "PBE0-D3(BJ)": 23.7, "r²SCAN-D4": 26.4, "LC-ωPBE-D3(BJ)": 26.0}}], "B3LYP-D4_harmonic_wavenumbers_cm⁻¹": "51 134 140 156 173 182 190 208 225 237 253 310 342 367 374 396 416 482 492 566 595 636 654 718 738 793 950 1179 1586 1591 1597 3696 3710 3712 3715 3716 3768 3791 3792", "B3LYP-D4_atoms_Å": "Ru 0.000 0.000 0.000; F -1.049 -1.418 -0.662; O 1.574 -0.533 -0.917; O 0.425 -0.880 1.628; O -1.723 0.734 0.993; O 0.958 1.739 0.666; O -0.492 1.101 -1.743; H -1.999 1.645 0.792; H 1.812 1.916 0.230; H -0.907 1.972 -1.616; H 0.229 1.223 -2.386; H 2.111 -1.175 -0.417; H 1.132 1.754 1.625; H 1.223 -1.436 1.566; H -1.729 0.644 1.962", "forms_compared_with_outer_waters": {"about": "Each is from its own search, and as DFT left it. Their free energies are by ωB97M-V and the learned potential's vibrations, and are unsure by about 10 kJ/mol. ", "forms": [{"form": "[RuF(OH)₂(H₂O)₃]⁺", "spin": "triplet", "shape": "octahedral", "donors": {"F": 1, "OH": 2, "H₂O": 3}, "free_energy_kJ_per_mol": 0}, {"form": "[RuOF(H₂O)₄]⁺", "spin": "triplet", "shape": "octahedral", "donors": {"F": 1, "H₂O": 4, "O": 1}, "free_energy_kJ_per_mol": 1}, {"form": "[RuF(OH)₂(H₂O)₃]⁺", "spin": "singlet", "shape": "octahedral", "donors": {"F": 1, "OH": 2, "H₂O": 3}, "free_energy_kJ_per_mol": 23}]}, "its_clusters_with_outer_waters": [{"hydrogen_bonds_given_to_the_outer_waters": 8, "hydrogen_bonds_taken_from_them": 3, "ωB97M-V_charge_on_them_e": 0.5, "B3LYP-D4_bonds_to_the_centre_Å": {"F": [1.902], "OH": [1.927, 1.943], "H₂O": [2.041, 2.077, 2.086]}, "ωB97M-V_chemical_potential_less_that_with_no_outer_waters_kJ_per_mol": -48.5}], "the_first_cluster's_B3LYP-D4_atoms_Å": "Ru 0.000 0.000 0.000; F -1.235 -1.104 -0.934; O 1.521 -0.709 -0.980; O 0.215 -1.283 1.421; O -1.589 0.855 1.029; O 1.191 1.373 0.929; O -0.262 1.451 -1.475; H -1.758 1.784 0.703; H 2.088 1.435 0.495; H -0.741 2.250 -1.119; H 0.536 1.765 -2.001; H 1.886 -1.513 -0.550; H 1.387 1.220 1.917; H 0.957 -1.899 1.239; H -1.562 0.902 2.041; O -0.058 4.739 1.540; H 0.107 4.209 2.357; H 0.819 4.883 1.152; O 2.188 -0.374 -3.574; H 3.098 -0.689 -3.684; H 1.948 -0.589 -2.635; O 2.412 -2.848 0.597; H 3.274 -2.764 1.036; H 2.331 -3.786 0.364; O 1.757 2.235 -2.974; H 2.048 1.341 -3.288; H 2.496 2.573 -2.445; O 4.381 0.403 2.378; H 4.180 0.545 1.426; H 4.622 -0.534 2.449; O -1.628 3.252 -0.097; H -1.075 3.848 0.472; H -2.421 3.763 -0.390; O 0.200 -0.916 4.050; H 0.229 -1.744 4.550; H 0.153 -1.159 3.084; O 0.265 3.207 3.805; H 1.012 2.567 3.747; H 0.389 3.686 4.639; O 1.939 1.077 3.388; H 1.473 0.299 3.775; H 2.861 0.791 3.165; O -1.593 1.122 3.630; H -1.025 1.915 3.766; H -1.046 0.373 3.958; O 3.542 0.997 -0.233; H 3.019 0.332 -0.739; H 3.969 1.572 -0.887; O -3.873 4.566 -0.968; H -4.354 5.029 -0.263; H -3.683 5.255 -1.624"}, {"species": "[RuF(OH)₂(H₂O)₃]", "spin": "doublet", "spins_tried": ["doublet"], "ωB97M-V_⟨S²⟩": 0.752, "coordination_number": 6, "shape": "octahedral", "opposite_each_other": ["F and OH", "H₂O and H₂O", "H₂O and OH"], "bonds_to_the_centre": [{"donor": "F", "B3LYP-D4_lengths_Å": [2.034], "ωB97M-V_bond_orders": [0.36]}, {"donor": "OH", "B3LYP-D4_lengths_Å": [1.955, 1.978], "ωB97M-V_bond_orders": [0.66, 0.6]}, {"donor": "H₂O", "B3LYP-D4_lengths_Å": [2.117, 2.118, 2.172], "ωB97M-V_bond_orders": [0.3, 0.3, 0.24]}], "ωB97M-V_charges_e": {"Ru": 1.36, "F": -0.75, "H₂O, on average": 0.17, "OH, on average": -0.57}, "ωB97M-V_spin_on_the_centre": 0.86, "most_positive_proton": {"on": "O", "ωB97M-V_charge_e": 0.437, "B3LYP-D4_bond_length_Å": 0.973}, "ωB97M-V_levels_eV": {"highest filled": -8.524, "lowest empty": 0.446}, "ωB97M-V_dipole_D": 5.38, "ωB97M-V_SMD_solvation_energy_kJ_per_mol": -200.3, "B3LYP-D4_zero_point_energy_kJ_per_mol": 273.7, "symmetry_number": 1, "searched": {"relaxations by the learned potential": 132, "constitutions ranked by DFT": 3, "forms that DFT began to relax": 7}, "B3LYP-D4_harmonic_wavenumbers_cm⁻¹": "56i 116 121 152 154 162 172 192 199 216 222 234 300 326 332 396 407 424 508 515 567 589 595 674 706 732 894 945 1587 1593 1597 3715 3718 3738 3755 3768 3784 3788 3809", "B3LYP-D4_atoms_Å": "Ru 0.000 0.000 0.000; F -0.656 -0.958 1.670; O 1.822 -1.151 0.270; O -1.655 1.034 -0.111; O 0.787 0.783 -1.637; O 0.811 1.523 1.229; O -0.752 -1.547 -1.233; H 2.626 -0.614 0.363; H 2.009 -1.774 -0.452; H -2.290 0.591 -0.696; H 1.246 1.613 -1.437; H 0.337 2.368 1.134; H 0.729 1.293 2.171; H -1.683 -1.770 -1.058; H -0.718 -1.312 -2.177", "its_clusters_with_outer_waters": [{"hydrogen_bonds_given_to_the_outer_waters": 8, "hydrogen_bonds_taken_from_them": 5, "ωB97M-V_charge_on_them_e": 0.07, "B3LYP-D4_bonds_to_the_centre_Å": {"F": [2.077], "OH": [1.974, 1.984], "H₂O": [2.103, 2.115, 2.126]}, "ωB97M-V_chemical_potential_less_that_with_no_outer_waters_kJ_per_mol": -57.5}], "the_first_cluster's_B3LYP-D4_atoms_Å": "Ru 0.000 0.000 0.000; F -0.227 -1.481 1.439; O 1.970 -0.711 -0.187; O -1.811 0.665 0.421; O 0.316 1.268 -1.493; O 0.798 1.325 1.442; O -0.762 -1.359 -1.447; H 2.647 -0.026 -0.440; H 2.133 -1.554 -0.692; H -2.499 0.169 -0.050; H 0.899 2.017 -1.262; H 0.492 2.266 1.358; H 0.549 1.013 2.348; H -1.666 -1.061 -1.750; H -0.216 -1.287 -2.257; O 2.261 -3.124 -1.260; H 1.951 -3.129 -2.199; H 1.532 -3.502 -0.707; O 2.059 3.464 -0.817; H 2.129 4.162 -1.483; H 1.392 3.774 -0.158; O 1.547 -2.865 -3.879; H 0.748 -3.347 -4.143; H 1.270 -1.920 -3.829; O -1.892 2.093 -2.695; H -1.023 1.810 -2.280; H -1.679 2.365 -3.599; O 3.694 1.239 -0.818; H 4.387 1.341 -0.148; H 3.164 2.069 -0.772; O 0.060 3.878 0.974; H -0.031 4.534 1.682; H -0.848 3.752 0.573; O 0.334 -3.901 0.523; H 0.076 -3.012 0.875; H -0.478 -4.263 0.136; O -0.003 -0.055 3.636; H -0.108 -0.746 2.936; H 0.720 -0.369 4.201; O -3.097 -0.312 -2.215; H -2.755 0.573 -2.503; H -3.523 -0.698 -2.994; O 0.805 -0.225 -3.617; H 0.174 0.078 -4.287; H 0.703 0.413 -2.851; O -2.293 3.210 -0.077; H -2.148 2.244 0.158; H -2.248 3.191 -1.052; O 4.760 -4.185 -0.827; H 4.700 -5.141 -0.971; H 3.846 -3.849 -0.993"}], "run_times": ["a search by a learned potential (OrbMol-v2, with a cheap continuum), with single points and forces by B3LYP-D4 in C-PCM water in PySCF, 3 runs (15 atoms): 139 to 236 s each on 8 vCPUs (AMD EPYC, Intel Xeon).", "relaxation of the likeliest forms by B3LYP-D4 in C-PCM water, in PySCF, 4 runs (15 atoms): 184 to 790 s each on 8 vCPUs (AMD EPYC, Intel Xeon).", "a search by a learned potential (OrbMol-v2, with a cheap continuum), with single points by B3LYP-D4 in C-PCM water in PySCF (3 atoms): 18 s on 8 vCPUs (AMD EPYC).", "relaxation of the likeliest forms by B3LYP-D4 in C-PCM water, in PySCF (3 atoms): 17 s on 4 vCPUs (AMD EPYC).", "vibrations by B3LYP-D4 in C-PCM water, in PySCF, 2 runs (2 to 3 atoms): 5 to 7 s each on 4 vCPUs (AMD EPYC).", "def2-TZVPD single points in PySCF, in four functionals in SMD water, and in ωB97M-V also in C-PCM and a vacuum, 15 runs (2 to 15 atoms): 5 to 609 s each on 4 vCPUs (AMD EPYC, Intel Xeon).", "vibrations by B3LYP-D4 in C-PCM water, in PySCF, 5 runs (15 atoms): 202 to 319 s each on 16 vCPUs (AMD EPYC, Intel Xeon).", "a search of outer waters by a learned potential (OrbMol-v2, with a cheap continuum), 4 runs (51 atoms): 847 to 1,103 s each on 32 vCPUs (AMD EPYC).", "relaxation with outer waters by B3LYP-D4 in C-PCM water, in PySCF, 4 runs (51 atoms): 534 to 1,695 s each on 16 vCPUs (AMD EPYC, Intel Xeon).", "def2-TZVPD single points in PySCF, in three functionals in SMD water, 4 runs (51 atoms): 1,305 to 1,739 s each on 16 vCPUs (AMD EPYC).", "vibrations with outer waters by B3LYP-D4 in C-PCM water, in PySCF, 6 runs (51 atoms): 1,224 to 2,529 s each on 32 vCPUs (AMD EPYC).", "relaxation by B3LYP-D4 in C-PCM water, in PySCF (2 atoms): 17 s on 4 vCPUs (AMD EPYC)."]}